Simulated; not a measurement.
{"series": "CO* → C* + O*, on the clean faces of conductors", "what_changes": "the face", "about": "These values are gathered from the members' own records, and the series may have further members that aren't given here. A pair of members is compared in the methods that have both. The methods disagree on it if two put it in opposite orders, each by more than any stated margin, and it's otherwise too close to tell if one is within that margin. Signs are counted likewise. A percentage is null where the mean size is within the margin. Agreement between methods doesn't show that they're right.", "quantities": [{"quantity": "the reaction's energy, in eV", "methods_and_checks": ["Plane-wave PAW DFT. rev-vdW-DF2 made the structures and vibrations, from starts that learned potentials proposed, and r²SCAN+rVV10, optB88-vdW and RPBE are single points on those structures. optB88-vdW is close kin to rev-vdW-DF2, so their agreement shows little, and RPBE has no dispersion, so it binds large fragments too weakly. A star marks what is adsorbed. Each fragment is alone in its cell on a clean face, where a film that grows is crowded and rough. Energies are electronic, with no zero-point energy unless they say so. Against 9 binding energies of H, O and small molecules on Ru, Rh and Ir, derived from measurements, the mean absolute error was 0.33 eV (29% of the mean size) in rev-vdW-DF2, 0.49 (43%) in r²SCAN+rVV10, 0.33 (29%) in optB88-vdW and 0.29 (25%) in RPBE. In rev-vdW-DF2, all of them were too strong. RPBE's error is mostly that of NH₃ and two alkanes, which it binds too weakly or not at all. In rev-vdW-DF2, 7 differences between them of over 0.2 eV (0.61 on average) were 25% off, and 100% had the right sign. So rev-vdW-DF2 missed our pass mark (0.2 eV and 25%, with differences under 50% off and 85% right in sign). Trends between faces are barely tested. No measured case had a halogen, a precursor or a large ligand, or was on Mo or a compound."], "members": [{"member": "Al₃Sc(111)", "note": "C* has an atom of C sunk below the slab's outer ones, and lies 0.60 eV in rev-vdW-DF2 under its lowest pose without that. Sites under a face weren't sought, so another face's or fragment's may have been missed.", "rev-vdW-DF2": -2.46, "r²SCAN+rVV10": -2.68, "optB88-vdW": -2.59, "RPBE": -1.82}, {"member": "Al₃Ta(110)", "rev-vdW-DF2": -0.78, "r²SCAN+rVV10": -0.87, "optB88-vdW": -0.95, "RPBE": -0.39}, {"member": "Al₃Ti(110)", "rev-vdW-DF2": -1.2, "r²SCAN+rVV10": -1.33, "optB88-vdW": -1.39, "RPBE": -0.77}, {"member": "C49-TiSi₂(021)", "rev-vdW-DF2": -1.69, "r²SCAN+rVV10": -1.84, "optB88-vdW": -1.78, "RPBE": -1.28}, {"member": "C54-TiSi₂(111)", "note": "C* moves an atom of the slab by 1.31 Å, so it doesn't simply lie on the face as that was cut.", "rev-vdW-DF2": -1.02, "r²SCAN+rVV10": -1.06, "optB88-vdW": -1.07, "RPBE": -0.66}, {"member": "C54-TiSi₂(131)", "note": "C* moves an atom of the slab by 0.88 Å, so it doesn't simply lie on the face as that was cut.", "rev-vdW-DF2": -1.03, "r²SCAN+rVV10": -1.25, "optB88-vdW": -1.2, "RPBE": -0.83}, {"member": "Co(0001)", "rev-vdW-DF2": 0.54, "r²SCAN+rVV10": 0.79, "optB88-vdW": 0.55, "RPBE": 0.97}, {"member": "CoAl(110)", "rev-vdW-DF2": 0.25, "r²SCAN+rVV10": 0.12, "optB88-vdW": 0.19, "RPBE": 0.82}, {"member": "CoSi(100)", "note": "C* moves an atom of the slab by 0.83 Å, so it doesn't simply lie on the face as that was cut.", "rev-vdW-DF2": 1.45, "r²SCAN+rVV10": 1.52, "optB88-vdW": 1.36, "RPBE": 2.04}, {"member": "CoSi₂(110)", "rev-vdW-DF2": -0.12, "r²SCAN+rVV10": -0.36, "optB88-vdW": -0.15, "RPBE": 0.16}, {"member": "CoSi₂(111)", "note": "C* moves an atom of the slab by 1.04 Å, so it doesn't simply lie on the face as that was cut.", "rev-vdW-DF2": 1.48, "r²SCAN+rVV10": 1.55, "optB88-vdW": 1.4, "RPBE": 1.83}, {"member": "CsCl-type RuSi(110)", "rev-vdW-DF2": 0.97, "r²SCAN+rVV10": 0.8, "optB88-vdW": 0.95, "RPBE": 1.68}, {"member": "D0₂₃-ZrAl₃(110)", "rev-vdW-DF2": -1.55, "r²SCAN+rVV10": -1.75, "optB88-vdW": -1.76, "RPBE": -1.1}, {"member": "HfN(100)", "rev-vdW-DF2": -0.11, "r²SCAN+rVV10": -0.6, "optB88-vdW": -0.25, "RPBE": -0.1}, {"member": "HfSi(210)", "note": "C* moves an atom of the slab by 0.99 Å, so it doesn't simply lie on the face as that was cut.", "rev-vdW-DF2": -1.02, "r²SCAN+rVV10": -1.01, "optB88-vdW": -1.12, "RPBE": -0.64}, {"member": "Ir(100)", "rev-vdW-DF2": 0.7, "r²SCAN+rVV10": 0.64, "optB88-vdW": 0.81, "RPBE": 1.04}, {"member": "Ir(111)", "rev-vdW-DF2": 1.25, "r²SCAN+rVV10": 1.18, "optB88-vdW": 1.36, "RPBE": 1.66}, {"member": "Ir(211)", "rev-vdW-DF2": 0.77, "r²SCAN+rVV10": 0.7, "optB88-vdW": 0.83, "RPBE": 1.08}, {"member": "IrAl(110)", "rev-vdW-DF2": 1.5, "r²SCAN+rVV10": 1.54, "optB88-vdW": 1.4, "RPBE": 2.09}, {"member": "IrSi(011)", "rev-vdW-DF2": 1.82, "r²SCAN+rVV10": 1.65, "optB88-vdW": 1.86, "RPBE": 1.94}, {"member": "MnP-type RhSi(011)", "rev-vdW-DF2": 1.58, "r²SCAN+rVV10": 1.52, "optB88-vdW": 1.5, "RPBE": 1.65}, {"member": "Mo(110)", "rev-vdW-DF2": -1.73, "r²SCAN+rVV10": -1.88, "optB88-vdW": -1.71, "RPBE": -1.4}, {"member": "Mo(111)", "rev-vdW-DF2": -0.9, "r²SCAN+rVV10": -0.99, "optB88-vdW": -0.9, "RPBE": -0.62}, {"member": "Mo(321)", "rev-vdW-DF2": -1.35, "r²SCAN+rVV10": -1.5, "optB88-vdW": -1.36, "RPBE": -1.21}, {"member": "Mo₃Si(110)", "rev-vdW-DF2": 0.68, "r²SCAN+rVV10": 0.72, "optB88-vdW": 0.7, "RPBE": 1.06}, {"member": "Mo₅Si₃(110)", "rev-vdW-DF2": -0.18, "r²SCAN+rVV10": -0.29, "optB88-vdW": -0.19, "RPBE": 0.2}, {"member": "NbSi₂(10-12)", "note": "O* moves an atom of the slab by 0.78 Å, so it doesn't simply lie on the face as that was cut.", "rev-vdW-DF2": -1.03, "r²SCAN+rVV10": -1.07, "optB88-vdW": -1.15, "RPBE": -0.53}, {"member": "Ni(111)", "rev-vdW-DF2": 1.17, "r²SCAN+rVV10": 1.05, "optB88-vdW": 1.19, "RPBE": 1.51}, {"member": "NiAl(100)", "rev-vdW-DF2": -1.71, "r²SCAN+rVV10": -1.8, "optB88-vdW": -1.84, "RPBE": -1.76}, {"member": "NiAl(110)", "rev-vdW-DF2": -0.24, "r²SCAN+rVV10": -0.36, "optB88-vdW": -0.36, "RPBE": 0.26}, {"member": "NiSi(010)", "rev-vdW-DF2": -0.96, "r²SCAN+rVV10": -1.22, "optB88-vdW": -1.0, "RPBE": -0.62}, {"member": "NiSi(111)", "note": "C* moves distant atoms of the slab by up to 0.46 Å, so its energy may include a change of the face itself.", "rev-vdW-DF2": -1.06, "r²SCAN+rVV10": -1.48, "optB88-vdW": -1.08, "RPBE": -0.68}, {"member": "NiSi₂(111)", "rev-vdW-DF2": 0.62, "r²SCAN+rVV10": 0.91, "optB88-vdW": 0.46, "RPBE": 0.69}, {"member": "Ni₂Al₃(10-11)", "rev-vdW-DF2": -2.45, "r²SCAN+rVV10": -2.65, "optB88-vdW": -2.54, "RPBE": -2.36}, {"member": "Pt(111)", "rev-vdW-DF2": 1.74, "r²SCAN+rVV10": 1.47, "optB88-vdW": 1.81, "RPBE": 2.13}, {"member": "PtSi(011)", "note": "O* moves an atom of the slab by 1.6 Å, so it doesn't simply lie on the face as that was cut.", "rev-vdW-DF2": 0.87, "r²SCAN+rVV10": 0.71, "optB88-vdW": 0.82, "RPBE": 1.08}, {"member": "Rh(100)", "rev-vdW-DF2": 0.24, "r²SCAN+rVV10": 0.05, "optB88-vdW": 0.37, "RPBE": 0.64}, {"member": "Rh(111)", "rev-vdW-DF2": 0.96, "r²SCAN+rVV10": 0.79, "optB88-vdW": 1.0, "RPBE": 1.24}, {"member": "Rh(211)", "rev-vdW-DF2": 0.45, "r²SCAN+rVV10": 0.34, "optB88-vdW": 0.59, "RPBE": 0.75}, {"member": "RhAl(110)", "rev-vdW-DF2": 1.41, "r²SCAN+rVV10": 1.41, "optB88-vdW": 1.26, "RPBE": 1.98}, {"member": "Ru(0001)", "rev-vdW-DF2": -0.25, "r²SCAN+rVV10": -0.44, "optB88-vdW": -0.18, "RPBE": 0.21}, {"member": "Ru(10-11)", "rev-vdW-DF2": -0.78, "r²SCAN+rVV10": -0.95, "optB88-vdW": -0.69, "RPBE": -0.52}, {"member": "Ru(10-15)", "rev-vdW-DF2": -0.33, "r²SCAN+rVV10": -0.4, "optB88-vdW": -0.28, "RPBE": -0.35}, {"member": "RuAl(100)", "rev-vdW-DF2": -0.47, "r²SCAN+rVV10": -0.29, "optB88-vdW": -0.59, "RPBE": -0.27}, {"member": "RuAl(110)", "rev-vdW-DF2": -0.01, "r²SCAN+rVV10": -0.24, "optB88-vdW": 0.01, "RPBE": 0.45}, {"member": "ScSi(010)", "rev-vdW-DF2": -0.41, "r²SCAN+rVV10": -0.43, "optB88-vdW": -0.49, "RPBE": -0.2}, {"member": "TaSi₂(10-12)", "note": "C* moves an atom of the slab by 0.83 Å, so it doesn't simply lie on the face as that was cut. O* moves an atom of the slab by 0.77 Å, so it doesn't simply lie on the face as that was cut.", "rev-vdW-DF2": -0.95, "r²SCAN+rVV10": -1.0, "optB88-vdW": -1.1, "RPBE": -0.44}, {"member": "TiN(100)", "rev-vdW-DF2": 0.68, "r²SCAN+rVV10": 0.4, "optB88-vdW": 0.6, "RPBE": 0.78}, {"member": "Ti₅Si₃(0001)", "note": "CO* has no spin in r²SCAN+rVV10, which would make the slab a stronger magnet. Its energy includes rev-vdW-DF2's change with spin less the clean slab's, of -0.01 eV. CO* had the program's warning on its electronic state: unconfirmed state. C* has no spin in r²SCAN+rVV10, which would make the slab a stronger magnet. Its energy includes rev-vdW-DF2's change with spin less the clean slab's, of 0.00 eV. C* had the program's warning on its electronic state: unconfirmed state. C* has an atom of C sunk below the slab's outer ones, and lies 2.29 eV in rev-vdW-DF2 under its lowest pose without that. Sites under a face weren't sought, so another face's or fragment's may have been missed. O* has no spin in r²SCAN+rVV10, which would make the slab a stronger magnet. Its energy includes rev-vdW-DF2's change with spin less the clean slab's, of -0.02 eV. O* had the program's warning on its electronic state: unconfirmed state. O* has an atom of O sunk below the slab's outer ones, and lies 0.24 eV in rev-vdW-DF2 under its lowest pose without that. Sites under a face weren't sought, so another face's or fragment's may have been missed.", "rev-vdW-DF2": -5.06, "r²SCAN+rVV10": -5.23, "optB88-vdW": -5.14, "RPBE": -4.29}, {"member": "W(110)", "rev-vdW-DF2": -1.85, "r²SCAN+rVV10": -2.06, "optB88-vdW": -1.81, "RPBE": -1.53}, {"member": "ZrSi₂(021)", "rev-vdW-DF2": -1.79, "r²SCAN+rVV10": -1.96, "optB88-vdW": -1.86, "RPBE": -1.42}, {"member": "hexagonal MoSi₂(10-11)", "rev-vdW-DF2": -0.8, "r²SCAN+rVV10": -1.03, "optB88-vdW": -0.81, "RPBE": -0.52}, {"member": "tetragonal MoSi₂(110)", "rev-vdW-DF2": -0.33, "r²SCAN+rVV10": -0.55, "optB88-vdW": -0.36, "RPBE": 0.07}, {"member": "tetragonal MoSi₂(112)", "note": "C* moves distant atoms of the slab by up to 0.43 Å, so its energy may include a change of the face itself.", "rev-vdW-DF2": -0.61, "r²SCAN+rVV10": -0.75, "optB88-vdW": -0.7, "RPBE": -0.28}, {"member": "tetragonal WSi₂(112)", "note": "C* moves distant atoms of the slab by up to 0.41 Å, so its energy may include a change of the face itself. O* moves distant atoms of the slab by up to 0.49 Å, so its energy may include a change of the face itself.", "rev-vdW-DF2": -0.71, "r²SCAN+rVV10": -0.95, "optB88-vdW": -0.78, "RPBE": -0.42}, {"member": "β-Mo₂N(001)", "rev-vdW-DF2": -1.06, "r²SCAN+rVV10": -1.09, "optB88-vdW": -1.08, "RPBE": -0.82}, {"member": "γ-TiAl(110)", "rev-vdW-DF2": -1.97, "r²SCAN+rVV10": -2.12, "optB88-vdW": -2.11, "RPBE": -1.67}, {"member": "δ-Ni₂Si(100)", "rev-vdW-DF2": 1.3, "r²SCAN+rVV10": 1.13, "optB88-vdW": 1.38, "RPBE": 1.65}, {"member": "ε-TaN(10-11)", "rev-vdW-DF2": -1.32, "r²SCAN+rVV10": -1.44, "optB88-vdW": -1.43, "RPBE": -1.41}, {"member": "η₂-CuAl(001)", "rev-vdW-DF2": -0.87, "r²SCAN+rVV10": -0.69, "optB88-vdW": -1.06, "RPBE": -0.56}, {"member": "θ-CuAl₂(001)", "rev-vdW-DF2": -2.1, "r²SCAN+rVV10": -2.29, "optB88-vdW": -2.22, "RPBE": -2.15}, {"member": "θ-CuAl₂(101)", "note": "C* moves an atom of the slab by 0.9 Å, so it doesn't simply lie on the face as that was cut.", "rev-vdW-DF2": -1.52, "r²SCAN+rVV10": -1.65, "optB88-vdW": -1.73, "RPBE": -1.18}], "agreement": {"margin": 0.05, "all methods but RPBE": {"on_each_member's_sign": {"agree": 60, "disagree": 0, "too_close_to_tell": 2}, "on_each_pair's_order": {"agree": 1734, "disagree": 57, "too_close_to_tell": 100}}, "all methods": {"on_each_member's_sign": {"agree": 55, "disagree": 6, "too_close_to_tell": 1}, "on_each_pair's_order": {"agree": 1697, "disagree": 94, "too_close_to_tell": 100}}, "r²SCAN+rVV10 against rev-vdW-DF2": {"on_each_member's_sign": {"agree": 60, "disagree": 0, "too_close_to_tell": 2}, "on_each_pair's_order": {"agree": 1776, "disagree": 39, "too_close_to_tell": 76}, "mean_difference": -0.116, "mean_absolute_difference_as_percent_of_the_mean_size": 13.9, "mean_absolute_difference_in_changes_between_members_as_percent_of_their_mean_size": 10.0}, "optB88-vdW against rev-vdW-DF2": {"on_each_member's_sign": {"agree": 61, "disagree": 0, "too_close_to_tell": 1}, "on_each_pair's_order": {"agree": 1800, "disagree": 9, "too_close_to_tell": 82}, "mean_difference": -0.0494, "mean_absolute_difference_as_percent_of_the_mean_size": 7.8, "mean_absolute_difference_in_changes_between_members_as_percent_of_their_mean_size": 7.1}, "RPBE against rev-vdW-DF2": {"on_each_member's_sign": {"agree": 56, "disagree": 5, "too_close_to_tell": 1}, "on_each_pair's_order": {"agree": 1776, "disagree": 37, "too_close_to_tell": 78}, "mean_difference": 0.326, "mean_absolute_difference_as_percent_of_the_mean_size": 30.2, "mean_absolute_difference_in_changes_between_members_as_percent_of_their_mean_size": 13.8}}}, {"quantity": "the barrier, as the rise from the reactants to the highest of them, the top and the products, in eV", "methods_and_checks": ["Plane-wave PAW DFT. rev-vdW-DF2 made the structures and vibrations, from starts that learned potentials proposed, and r²SCAN+rVV10, optB88-vdW and RPBE are single points on those structures. optB88-vdW is close kin to rev-vdW-DF2, so their agreement shows little, and RPBE has no dispersion, so it binds large fragments too weakly. A star marks what is adsorbed. Each fragment is alone in its cell on a clean face, where a film that grows is crowded and rough. Energies are electronic, with no zero-point energy unless they say so. Against 15 barriers of small molecules on Ru, Rh, Ir and NiAl, derived from measurements (three are those of functionals that match molecular beams, one of them RPBE), the mean absolute error was 0.41 eV (46% of the mean size) in rev-vdW-DF2, 0.50 (55%) in r²SCAN+rVV10, 0.35 (39%) in optB88-vdW and 0.16 (18%) in RPBE. On average rev-vdW-DF2 put the 7 from the gas 0.56 eV (77%) too low, the 5 splittings on the surface 0.29 eV (31%) too low and the 3 recombinations 0.28 eV (22%) too high. In rev-vdW-DF2, 29 differences between them of over 0.2 eV (0.87 on average) were 58% off, and 86% had the right sign. So rev-vdW-DF2 missed our pass mark (0.2 eV and 25%, with differences under 50% off and 85% right in sign). RPBE met it. Trends between faces are barely tested. No measured case had a halogen, a precursor or a large ligand, or was on Mo or a silicide."], "members": [{"member": "Al₃Sc(111)", "note": "On the lowest proposed path DFT found no saddle, and its start relaxed straight to the products. C* has an atom of C sunk below the slab's outer ones, and lies 0.60 eV in rev-vdW-DF2 under its lowest pose without that. Sites under a face weren't sought, so another face's or fragment's may have been missed. ", "rev-vdW-DF2": 0.49, "r²SCAN+rVV10": 0.33, "optB88-vdW": 0.38, "RPBE": 0.97}, {"member": "Al₃Ta(110)", "rev-vdW-DF2": 0.78, "r²SCAN+rVV10": 0.84, "optB88-vdW": 0.67, "RPBE": 1.1}, {"member": "Al₃Ti(110)", "rev-vdW-DF2": 0.69, "r²SCAN+rVV10": 0.74, "optB88-vdW": 0.58, "RPBE": 1.04}, {"member": "C49-TiSi₂(021)", "rev-vdW-DF2": 0.83, "r²SCAN+rVV10": 0.86, "optB88-vdW": 0.8, "RPBE": 1.15}, {"member": "C54-TiSi₂(111)", "note": "On the lowest proposed path DFT couldn't converge this step's saddle, so the barrier is only an estimate, which may be too high or too low. C* moves an atom of the slab by 1.31 Å, so it doesn't simply lie on the face as that was cut. The top moves an atom of the slab by 0.98 Å, so it doesn't simply lie on the face as that was cut. ", "rev-vdW-DF2": 1.01, "r²SCAN+rVV10": 1.03, "optB88-vdW": 0.97, "RPBE": 1.36}, {"member": "C54-TiSi₂(131)", "note": "C* moves an atom of the slab by 0.88 Å, so it doesn't simply lie on the face as that was cut.", "rev-vdW-DF2": 0.98, "r²SCAN+rVV10": 1.07, "optB88-vdW": 0.88, "RPBE": 1.14}, {"member": "Co(0001)", "rev-vdW-DF2": 2.28, "r²SCAN+rVV10": 2.39, "optB88-vdW": 2.31, "RPBE": 2.62}, {"member": "CoAl(110)", "rev-vdW-DF2": 1.95, "r²SCAN+rVV10": 2.02, "optB88-vdW": 1.94, "RPBE": 2.34}, {"member": "CoSi(100)", "note": "C* moves an atom of the slab by 0.83 Å, so it doesn't simply lie on the face as that was cut. The top has a moment, but r²SCAN+rVV10 would make the whole slab a magnet. So that method ran without spin, and its energy includes rev-vdW-DF2's change with spin, of -0.00 eV.", "rev-vdW-DF2": 2.74, "r²SCAN+rVV10": 2.84, "optB88-vdW": 2.79, "RPBE": 3.03}, {"member": "CoSi₂(110)", "rev-vdW-DF2": 2.06, "r²SCAN+rVV10": 2.14, "optB88-vdW": 2.07, "RPBE": 2.39}, {"member": "CoSi₂(111)", "note": "C* moves an atom of the slab by 1.04 Å, so it doesn't simply lie on the face as that was cut. The top moves an atom of the slab by 0.86 Å, so it doesn't simply lie on the face as that was cut. ", "rev-vdW-DF2": 2.15, "r²SCAN+rVV10": 2.27, "optB88-vdW": 2.08, "RPBE": 2.54}, {"member": "CsCl-type RuSi(110)", "rev-vdW-DF2": 2.82, "r²SCAN+rVV10": 2.87, "optB88-vdW": 2.78, "RPBE": 3.33}, {"member": "D0₂₃-ZrAl₃(110)", "note": "In DFT a rough band between a minimum of the reactants and one of the products showed no saddle above both, so the top is the highest minimum on it.", "rev-vdW-DF2": 0.36, "r²SCAN+rVV10": 0.34, "optB88-vdW": 0.3, "RPBE": 0.67}, {"member": "HfN(100)", "rev-vdW-DF2": 0.86, "r²SCAN+rVV10": 0.59, "optB88-vdW": 0.84, "RPBE": 1.23}, {"member": "HfSi(210)", "note": "C* moves an atom of the slab by 0.99 Å, so it doesn't simply lie on the face as that was cut. The top moves an atom of the slab by 1.02 Å, so it doesn't simply lie on the face as that was cut.", "rev-vdW-DF2": 1.44, "r²SCAN+rVV10": 1.66, "optB88-vdW": 1.4, "RPBE": 1.83}, {"member": "Ir(100)", "rev-vdW-DF2": 2.12, "r²SCAN+rVV10": 2.19, "optB88-vdW": 2.15, "RPBE": 2.48}, {"member": "Ir(111)", "rev-vdW-DF2": 3.12, "r²SCAN+rVV10": 3.24, "optB88-vdW": 3.23, "RPBE": 3.49}, {"member": "Ir(211)", "rev-vdW-DF2": 2.07, "r²SCAN+rVV10": 2.1, "optB88-vdW": 2.17, "RPBE": 2.54}, {"member": "IrAl(110)", "rev-vdW-DF2": 2.81, "r²SCAN+rVV10": 3.0, "optB88-vdW": 2.82, "RPBE": 3.19}, {"member": "IrSi(011)", "rev-vdW-DF2": 2.46, "r²SCAN+rVV10": 2.65, "optB88-vdW": 2.35, "RPBE": 2.48}, {"member": "MnP-type RhSi(011)", "rev-vdW-DF2": 2.48, "r²SCAN+rVV10": 2.57, "optB88-vdW": 2.41, "RPBE": 2.48}, {"member": "Mo(110)", "rev-vdW-DF2": 0.83, "r²SCAN+rVV10": 0.9, "optB88-vdW": 0.82, "RPBE": 1.03}, {"member": "Mo(111)", "rev-vdW-DF2": 0.64, "r²SCAN+rVV10": 0.66, "optB88-vdW": 0.64, "RPBE": 0.81}, {"member": "Mo(321)", "rev-vdW-DF2": 0.55, "r²SCAN+rVV10": 0.56, "optB88-vdW": 0.54, "RPBE": 0.62}, {"member": "Mo₃Si(110)", "rev-vdW-DF2": 2.01, "r²SCAN+rVV10": 2.09, "optB88-vdW": 2.04, "RPBE": 2.32}, {"member": "Mo₅Si₃(110)", "note": "The top moves an atom of the slab by 1.06 Å, so it doesn't simply lie on the face as that was cut. ", "rev-vdW-DF2": 1.95, "r²SCAN+rVV10": 2.09, "optB88-vdW": 1.98, "RPBE": 2.54}, {"member": "NbSi₂(10-12)", "note": "O* moves an atom of the slab by 0.78 Å, so it doesn't simply lie on the face as that was cut.", "rev-vdW-DF2": 1.04, "r²SCAN+rVV10": 1.14, "optB88-vdW": 1.02, "RPBE": 1.43}, {"member": "Ni(111)", "rev-vdW-DF2": 2.83, "r²SCAN+rVV10": 2.79, "optB88-vdW": 2.84, "RPBE": 3.11}, {"member": "NiAl(100)", "rev-vdW-DF2": 0.45, "r²SCAN+rVV10": 0.53, "optB88-vdW": 0.38, "RPBE": 0.46}, {"member": "NiAl(110)", "rev-vdW-DF2": 1.56, "r²SCAN+rVV10": 1.58, "optB88-vdW": 1.53, "RPBE": 2.04}, {"member": "NiSi(010)", "rev-vdW-DF2": 1.16, "r²SCAN+rVV10": 1.08, "optB88-vdW": 1.17, "RPBE": 1.45}, {"member": "NiSi(111)", "note": "C* moves distant atoms of the slab by up to 0.46 Å, so its energy may include a change of the face itself.", "rev-vdW-DF2": 0.95, "r²SCAN+rVV10": 0.87, "optB88-vdW": 0.95, "RPBE": 1.39}, {"member": "NiSi₂(111)", "rev-vdW-DF2": 1.52, "r²SCAN+rVV10": 1.75, "optB88-vdW": 1.42, "RPBE": 1.74}, {"member": "Ni₂Al₃(10-11)", "rev-vdW-DF2": 0.53, "r²SCAN+rVV10": 0.62, "optB88-vdW": 0.45, "RPBE": 0.56}, {"member": "Pt(111)", "rev-vdW-DF2": 3.55, "r²SCAN+rVV10": 3.54, "optB88-vdW": 3.63, "RPBE": 3.86}, {"member": "PtSi(011)", "note": "O* moves an atom of the slab by 1.6 Å, so it doesn't simply lie on the face as that was cut. The top moves an atom of the slab by 1.12 Å, so it doesn't simply lie on the face as that was cut. ", "rev-vdW-DF2": 2.24, "r²SCAN+rVV10": 2.41, "optB88-vdW": 2.19, "RPBE": 2.52}, {"member": "Rh(100)", "rev-vdW-DF2": 2.0, "r²SCAN+rVV10": 2.01, "optB88-vdW": 2.13, "RPBE": 2.31}, {"member": "Rh(111)", "rev-vdW-DF2": 2.8, "r²SCAN+rVV10": 2.83, "optB88-vdW": 2.84, "RPBE": 3.04}, {"member": "Rh(211)", "rev-vdW-DF2": 1.7, "r²SCAN+rVV10": 1.67, "optB88-vdW": 1.78, "RPBE": 2.07}, {"member": "RhAl(110)", "rev-vdW-DF2": 2.69, "r²SCAN+rVV10": 2.88, "optB88-vdW": 2.67, "RPBE": 3.08}, {"member": "Ru(0001)", "rev-vdW-DF2": 2.03, "r²SCAN+rVV10": 2.07, "optB88-vdW": 2.13, "RPBE": 2.42}, {"member": "Ru(10-11)", "rev-vdW-DF2": 1.51, "r²SCAN+rVV10": 1.5, "optB88-vdW": 1.59, "RPBE": 1.73}, {"member": "Ru(10-15)", "rev-vdW-DF2": 0.89, "r²SCAN+rVV10": 0.94, "optB88-vdW": 0.9, "RPBE": 0.93}, {"member": "RuAl(100)", "rev-vdW-DF2": 0.68, "r²SCAN+rVV10": 0.87, "optB88-vdW": 0.61, "RPBE": 1.0}, {"member": "RuAl(110)", "rev-vdW-DF2": 1.72, "r²SCAN+rVV10": 1.76, "optB88-vdW": 1.74, "RPBE": 2.13}, {"member": "ScSi(010)", "rev-vdW-DF2": 0.64, "r²SCAN+rVV10": 0.65, "optB88-vdW": 0.56, "RPBE": 0.77}, {"member": "TaSi₂(10-12)", "note": "C* moves an atom of the slab by 0.83 Å, so it doesn't simply lie on the face as that was cut. O* moves an atom of the slab by 0.77 Å, so it doesn't simply lie on the face as that was cut.", "rev-vdW-DF2": 1.03, "r²SCAN+rVV10": 1.12, "optB88-vdW": 1.01, "RPBE": 1.42}, {"member": "TiN(100)", "rev-vdW-DF2": 1.64, "r²SCAN+rVV10": 1.53, "optB88-vdW": 1.62, "RPBE": 1.86}, {"member": "Ti₅Si₃(0001)", "note": "CO* has no spin in r²SCAN+rVV10, which would make the slab a stronger magnet. Its energy includes rev-vdW-DF2's change with spin less the clean slab's, of -0.01 eV. CO* had the program's warning on its electronic state: unconfirmed state. C* has no spin in r²SCAN+rVV10, which would make the slab a stronger magnet. Its energy includes rev-vdW-DF2's change with spin less the clean slab's, of 0.00 eV. C* had the program's warning on its electronic state: unconfirmed state. C* has an atom of C sunk below the slab's outer ones, and lies 2.29 eV in rev-vdW-DF2 under its lowest pose without that. Sites under a face weren't sought, so another face's or fragment's may have been missed. O* has no spin in r²SCAN+rVV10, which would make the slab a stronger magnet. Its energy includes rev-vdW-DF2's change with spin less the clean slab's, of -0.02 eV. O* had the program's warning on its electronic state: unconfirmed state. O* has an atom of O sunk below the slab's outer ones, and lies 0.24 eV in rev-vdW-DF2 under its lowest pose without that. Sites under a face weren't sought, so another face's or fragment's may have been missed. The top has no spin in r²SCAN+rVV10, which would make the slab a stronger magnet. Its energy includes rev-vdW-DF2's change with spin less the clean slab's, of -0.02 eV. The top had the program's warning on its electronic state: unconfirmed state.", "rev-vdW-DF2": 0.95, "r²SCAN+rVV10": 0.98, "optB88-vdW": 0.91, "RPBE": 1.06}, {"member": "W(110)", "rev-vdW-DF2": 0.64, "r²SCAN+rVV10": 0.7, "optB88-vdW": 0.63, "RPBE": 0.83}, {"member": "ZrSi₂(021)", "rev-vdW-DF2": 0.9, "r²SCAN+rVV10": 0.95, "optB88-vdW": 0.86, "RPBE": 1.22}, {"member": "hexagonal MoSi₂(10-11)", "rev-vdW-DF2": 1.09, "r²SCAN+rVV10": 1.08, "optB88-vdW": 1.06, "RPBE": 1.46}, {"member": "tetragonal MoSi₂(110)", "rev-vdW-DF2": 1.7, "r²SCAN+rVV10": 1.69, "optB88-vdW": 1.68, "RPBE": 2.04}, {"member": "tetragonal MoSi₂(112)", "note": "C* moves distant atoms of the slab by up to 0.43 Å, so its energy may include a change of the face itself. The top moves distant atoms of the slab by up to 0.59 Å, so its energy may include a change of the face itself.", "rev-vdW-DF2": 0.77, "r²SCAN+rVV10": 0.64, "optB88-vdW": 0.74, "RPBE": 1.02}, {"member": "tetragonal WSi₂(112)", "note": "C* moves distant atoms of the slab by up to 0.41 Å, so its energy may include a change of the face itself. O* moves distant atoms of the slab by up to 0.49 Å, so its energy may include a change of the face itself. The top moves distant atoms of the slab by up to 0.54 Å, so its energy may include a change of the face itself.", "rev-vdW-DF2": 0.88, "r²SCAN+rVV10": 0.74, "optB88-vdW": 0.86, "RPBE": 1.13}, {"member": "β-Mo₂N(001)", "rev-vdW-DF2": 1.04, "r²SCAN+rVV10": 1.1, "optB88-vdW": 1.05, "RPBE": 1.08}, {"member": "γ-TiAl(110)", "rev-vdW-DF2": 0.35, "r²SCAN+rVV10": 0.38, "optB88-vdW": 0.29, "RPBE": 0.51}, {"member": "δ-Ni₂Si(100)", "note": "The top moves an atom of the slab by 0.9 Å, so it doesn't simply lie on the face as that was cut. ", "rev-vdW-DF2": 2.29, "r²SCAN+rVV10": 2.31, "optB88-vdW": 2.23, "RPBE": 2.73}, {"member": "ε-TaN(10-11)", "rev-vdW-DF2": 0.71, "r²SCAN+rVV10": 0.67, "optB88-vdW": 0.67, "RPBE": 0.77}, {"member": "η₂-CuAl(001)", "note": "The top moves an atom of the slab by 0.78 Å, so it doesn't simply lie on the face as that was cut.", "rev-vdW-DF2": 0.89, "r²SCAN+rVV10": 1.05, "optB88-vdW": 0.79, "RPBE": 1.28}, {"member": "θ-CuAl₂(001)", "rev-vdW-DF2": 0.38, "r²SCAN+rVV10": 0.15, "optB88-vdW": 0.37, "RPBE": 0.49}, {"member": "θ-CuAl₂(101)", "note": "C* moves an atom of the slab by 0.9 Å, so it doesn't simply lie on the face as that was cut.", "rev-vdW-DF2": 0.57, "r²SCAN+rVV10": 0.58, "optB88-vdW": 0.45, "RPBE": 0.67}], "agreement": {"margin": 0.05, "all methods but RPBE": {"on_each_member's_sign": {"agree": 62, "disagree": 0}, "on_each_pair's_order": {"agree": 1693, "disagree": 47, "too_close_to_tell": 151}}, "all methods": {"on_each_member's_sign": {"agree": 62, "disagree": 0}, "on_each_pair's_order": {"agree": 1631, "disagree": 106, "too_close_to_tell": 154}}, "r²SCAN+rVV10 against rev-vdW-DF2": {"on_each_member's_sign": {"agree": 62, "disagree": 0}, "on_each_pair's_order": {"agree": 1723, "disagree": 23, "too_close_to_tell": 145}, "mean_difference": 0.0387, "mean_absolute_difference_as_percent_of_the_mean_size": 5.7, "mean_absolute_difference_in_changes_between_members_as_percent_of_their_mean_size": 11.5}, "optB88-vdW against rev-vdW-DF2": {"on_each_member's_sign": {"agree": 62, "disagree": 0}, "on_each_pair's_order": {"agree": 1769, "disagree": 2, "too_close_to_tell": 120}, "mean_difference": -0.0179, "mean_absolute_difference_as_percent_of_the_mean_size": 3.4, "mean_absolute_difference_in_changes_between_members_as_percent_of_their_mean_size": 7.1}, "RPBE against rev-vdW-DF2": {"on_each_member's_sign": {"agree": 62, "disagree": 0}, "on_each_pair's_order": {"agree": 1710, "disagree": 45, "too_close_to_tell": 136}, "mean_difference": 0.283, "mean_absolute_difference_as_percent_of_the_mean_size": 19.3, "mean_absolute_difference_in_changes_between_members_as_percent_of_their_mean_size": 16.7}}}]}